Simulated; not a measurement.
{"formula": "Ta4SeS", "space_group": "P4mm", "property": "Bader charges", "method": {"name": "r²SCAN+rVV10, with Bader's analysis of the density", "program": "our DFT code", "known_error": "In our tests on over 100 crystals, our DFT code's and VASP's mean charges of an element differed by 0.01 e in the median, and by about 0.3 e at most, in perchlorates, where our DFT code's match a calculation with all the electrons."}, "notes": ["Sites are numbered by element in the order of the structure's list, and are given only where an element's atoms differ by 0.05 e or more.", "A Bader charge is not an oxidation state: in a salt it's usually smaller, and in an alloy it also counts how the atoms share the space.", "Our own script averages the atoms' charges, and gives any maximum of the density on a bond between two like atoms of a non-metal or metalloid to those atoms.", "Electrons between the atoms, as in an electride, count as an atom's unless the density has a maximum there.", "The values leave out spin–orbit coupling."], "values": {"mean_charges_e": {"Ta": 0.54, "Se": -0.96, "S": -1.19}, "charges_of_unlike_sites_e": {"Ta1": 0.29, "Ta2": 0.85, "Ta3": 0.34, "Ta4": 0.67}, "mean_basin_volumes_Å3": {"Ta": 16.1, "Se": 22.5, "S": 20.1}}, "structure": {"cell": {"a": 3.339, "c": 9.618}, "sites": [["Ta", "1a", 0, 0, 0], ["Ta", "1a", 0, 0, 0.3354], ["Ta", "1b", 0.5, 0.5, 0.1592], ["Ta", "1b", 0.5, 0.5, 0.8293], ["Se", "1a", 0, 0, 0.7019], ["S", "1b", 0.5, 0.5, 0.4342]], "relaxed_in": "r²SCAN+rVV10", "starting_structure": "a calculated one from the Materials Project"}, "ground_state": {"method": "r²SCAN+rVV10", "program": "our DFT code", "energy_above_hull_meV_per_atom": 30, "magnetic_order": "none"}, "run_times": {"this_property": ["Our DFT code, r²SCAN+rVV10 single point with Bader charges (6 atoms, 864 k-points): 60 s on 4 vCPUs (Intel Xeon)."]}}